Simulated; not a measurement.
{"formula": "Sr2SmSbO6", "space_group": "P2_1/c", "property": "point defect", "of": {"defect": "V on Sb's site"}, "method": {"name": "r²SCAN supercell at one k-point, searched from several starting structures in PBEsol, relaxed in VASP, given its energies by single points in our DFT code, corrected for its size, and set against HSE06's band edges", "program": "VASP 6.6.1 for the supercells' structures, with our DFT code for their energies, our DFT code for the band edges and the permittivity, and pydefect 0.10.1 for the correction", "known_error": "Twenty-nine levels of Ti to Cu, nearly all in tetrahedral semiconductors, were 0.2 eV from measured ones on average, but both in gaps of over 3.5 eV were 0.8 too high; formation energies were 0.5 eV off for Schottky and Frenkel pairs, nearly all in halides, and a like calculation of neutral oxygen vacancies was 0.8 eV off. All those tests but the oxygen vacancies' had VASP's energies for the supercells, and not our DFT code's. The cells weren't relaxed again in our DFT code, which would usually change the energies only slightly. A capture's relaxation and emission peak are more sensitive to that."}, "notes": ["Charges from +4 to −4 were calculated, in a supercell of 80 atoms whose images lie 11.7 Å apart. There, at one mean-value k-point, away from Γ, VASP relaxed 46 defect structures with PBEsol, and then, with r²SCAN, the best at each charge that the defect held. A relaxation stops, often at its first step in the second functional, once it is predicted to gain under 4 meV more in the first or 8 meV in the second, and that gain is counted. One that runs out of steps may have up to 50 meV left. The size correction (after Kumagai and Oba) uses a static permittivity of 15.8 to 18.6 by axis.", "The remaining notes are on the crystal's structure and ground state.", "Sm is calculated as trivalent, with its 4f electrons held in the core, so their moment and levels are left out. Its PAW file is pslibrary's, regenerated with an added f projector that was set by agreement with VASP.", "Sm's empty 4f level may really lie below the conduction band, and narrow the gap.", "The gap in r²SCAN is usually too narrow, unless a real 4f level lies inside it.", "The ground state's values with spin–orbit coupling are our DFT code's without it, plus the changes that VASP finds in r²SCAN, since our DFT code can't add it with our PAW files that hold 4f electrons in the core."], "caution": "Some of these results are doubtful; see the notes after them.", "values": {"host_band_gap_eV": 5.63, "stable_charges": [2, 0, -1, -2], "further_charges_may_be_stable": true, "transition_levels": [{"charges": "+2/0", "above_valence_band_eV": 1.14, "below_conduction_band_eV": 4.49}, {"charges": "0/-1", "above_valence_band_eV": 3.33, "below_conduction_band_eV": 2.3}, {"charges": "-1/-2", "above_valence_band_eV": 4.25, "below_conduction_band_eV": 1.38}], "formation_energy_with_fermi_level_at_valence_band_top_eV": {"+3": -0.31, "+2": null, "+1": 0.47, "0": 1.53, "-1": 4.87, "-2": 9.11}, "formation_energy_with_fermi_level_in_mid_gap_eV": 1.53, "growth_for_these_energies": {"favours_the_defect": "most", "chemical_potentials_from_elements_at_0_K_eV": {"V": -8.64, "Sb": -4.9}, "in_equilibrium_with": ["solid Sm₂O₃ from the Materials Project", "solid SrO from the Materials Project", "solid Sr₃V₂O₈ from the Materials Project"]}, "unpaired_electrons": {"+2": null, "0": 0, "-1": 1, "-2": 2}, "capture_of_a_carrier": {"charge_before": -1, "captures": "hole", "zero_phonon_line_eV": 3.33, "relaxation_energy_eV": 0.86, "mean_phonon_energy_meV": 75, "huang_rhys_factor": 11.5, "classical_barrier_to_nonradiative_capture_eV": 1.79, "emission_peak_if_radiative_eV": 2.48, "emission_width_at_300_K_eV": 0.63}}, "structure": {"cell": {"a": 5.859, "b": 5.948, "c": 10.159, "beta": 124.89}, "sites": [["Sr", "4e", 0.2602, 0.0388, 0.7503], ["Sm", "2a", 0, 0, 0], ["Sb", "2d", 0.5, 0, 0.5], ["O", "4e", 0.1845, 0.0268, 0.2691], ["O", "4e", 0.2714, 0.6933, 0.0429], ["O", "4e", 0.3582, 0.2276, 0.0473]], "relaxed_in": "r²SCAN", "starting_structure": "a calculated one from the Materials Project"}, "ground_state": {"method": "r²SCAN", "program": "our DFT code", "energy_above_hull_meV_per_atom": 0, "magnetic_order_without_4f_moments": "none"}, "notes_on_the_results": {"notes": ["Aligned by the mean electrostatic potential, HSE06's valence-band top lies 0.80 eV below r²SCAN's, and its conduction-band bottom 0.21 eV above r²SCAN's, whose gap is 4.61 eV with the supercell's settings. These values leave out spin–orbit coupling, which hardly changes the ground state's gap. The 4f electrons of Sm are held in the core, so any band edge, level or trapping that they would bring is left out. Unless it is said below, a deep level stays put while those edges move, so its depth changes by that edge's shift.", "The formation energies and levels are from single points in our DFT code with r²SCAN, at the same k-point, on the structures that VASP relaxed: the perfect cell's and the defect's at charges of +3, +2, +1, 0, −1, −2, −3 and −4. The elements' energies are our DFT code's too, as the chemical potentials are. The structures, the spins, the orbitals that decide which states count and the relaxation that follows a capture are VASP's. So are r²SCAN's own gap and band edges above, and the energy by which the perfect crystal traps a carrier, which therefore compares only roughly with the energies here. Our DFT code holds the 4f electrons of Sm in the core too, with an f projector that was set by agreement with VASP.", "The level (+2/0) takes more than one electron at once, but there the charge +1 lies 0.07 eV higher, so near that a negative U isn't shown.", "At a charge of 0, it has 6 O at 1.89 to 1.92 Å, where Sb had 6 O at 2.00 Å. At a charge of −1, with one unpaired electron and 92% of the atoms' spin on one V, it has 6 O at 1.93 to 2.01 Å, where Sb had 6 O at 2.00 Å. At a charge of +2, it has 6 O at 1.75 to 2.11 Å, where Sb had 6 O at 2.00 Å, and lies 0.3 Å off the site, and one O atom has moved 0.8 Å off its site, and two O have formed a bond of 1.50 Å. At a charge of −2, with two unpaired electrons and 96% of the atoms' spin on one V, it has 6 O at 2.04 Å, where Sb had 6 O at 2.00 Å. At a charge of −4, with two unpaired electrons and 96% of the atoms' spin on one V, it has 6 O at 2.04 Å, where Sb had 6 O at 2.00 Å.", "At a charge of −1 the defect can capture a hole from the valence-band top, which frees 3.33 eV. The atoms then move, by 1.7 amu^½ Å in mass-weighted distance, and give 0.86 eV to phonons, so the emission peaks at 2.48 eV. Of that relaxation, 0.38 eV is the correction for the cell's size, mostly for the ions' polarisation beyond it. The motion and its forces are only those within the cell. By the forces that set off that motion, the phonons' mean energy is 75 meV, and so the Huang–Rhys factor is 11. That makes the band 0.60 eV wide at half its height in the cold, and 0.63 eV at 300 K. The two states' parabolas cross 1.8 eV up, which is the classical barrier to capture without light. Any error in HSE06's gap passes into these energies. Stiff modes rule the phonons' mean energy, so the Huang–Rhys factor is a lower bound. This isn't the light of a transition within V's own d or f shells, which wasn't calculated. The hole is taken from its band's edge, though by this method it first traps itself in this crystal, by 0.67 eV, which would lower the zero-phonon line by as much. In our tests in GaN, this method's emission peaks were 0.15 to 0.9 eV too low.", "At a charge of −3 and −4 at least one starting structure didn't settle, or rearranged the whole cell, and is left out. Where V has a partly filled d or f shell, its levels are less sure, since r²SCAN misplaces such a shell.", "At a charge of −4, but for the move of the conduction-band bottom to HSE06's, electrons are bound hardly more deeply than in the perfect crystal, if at all, and may lie on the host. So that charge isn't counted. Whether a charge more negative than −2 is stable isn't known, since that turns on an energy that this method can't give.", "These numbers aren't settled, and are only for information. With the Fermi level at the valence-band top, the formation energy came out at 14.90 eV at a charge of −3 and 20.01 eV at −4. Counted from the valence-band top, the runs put the level (−2/−4) at 5.45 eV.", "O₂ is taken as no richer than at 1000 K and 1 bar, and all else is at 0 K. With the Fermi level near enough to the valence-band top, or less than 1.08 eV below the conduction-band bottom, its energy is below zero, so it would form until it had pushed the Fermi level back.", "At a charge of +3, where it isn't stable, the last carriers may be the band's own, which only so small a cell holds near the defect. By this method, but for the move of the valence-band top to HSE06's, the last hole at a charge of +2 is bound hardly more deeply, if at all, than one that traps itself in the perfect crystal, which gains 0.67 eV with its self-interaction avoided. So it may belong or pass to the host, and that charge may not be stable. An electron that might trap itself beside it wasn't sought. This V has no valence electron left to give once the defect's charge is 0, so at +2 the further holes are on the host's atoms. Only the nearest neighbours are listed, so longer bonds may be left out. HSE06 often makes so wide a gap too narrow, by a few tenths of an eV or, in the widest, by over 2 eV, so levels may lie further from one edge or both than is given, and one just inside the true gap may be missed. The edges' error also passes into the formation energies of charged states, and of those with a shallow or localised carrier.", "With two or more holes, this defect may have a lower structure than the search found, since the atoms around it can then bond or move in more ways than were tried. So the values that this is likeliest to change aren't given, and the others are for the structures that were found.", "The remaining notes are on the crystal's structure and ground state.", "Learned potentials relaxed some other structures of this formula and put them higher, and DFT didn't calculate them, so one may still be lower."]}, "run_times": {"this_property": ["Our DFT code, r²SCAN single point (20 atoms, 36 k-points): 9 s on 4 vCPUs (Intel Xeon).", "Our DFT code, HSE06 single point with band energies (20 atoms, 24 k-points, bands at 3 k-points): 2.2 min on 16 vCPUs (Intel Xeon).", "Our DFT code, r²SCAN single point with band energies (20 atoms, 64 k-points, bands at 4 k-points): 31 s on 4 vCPUs (Intel Xeon).", "Our DFT code, r²SCAN DFPT Γ-point phonons, permittivity and Born charges with their ground state (20 atoms, 36 k-points, 144-point k-mesh for the field's response in a reduced basis): 7.5 min on 16 vCPUs (AMD EPYC).", "pydefect, finite-size charge corrections, 49 runs: 1 to 3 s each on 4 vCPUs, summing to 1.8 min.", "Our DFT code, r²SCAN single point, 9 runs (80 atoms, 1 k-point): from 8 s to 73 s (spin-polarised, charged cell) on 16 vCPUs (Intel Xeon), summing to 5.0 min.", "Its runs, timed or not, include those on the perfect crystal, and any on an element, but not those behind its hull of competing phases."]}}